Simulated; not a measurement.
{"formula": "CuAlSe2", "space_group": "P-4m2", "property": "refractive index and optical absorption", "method": {"name": "r²SCAN+rVV10 by independent particles, moved to HSE06's gap, without excitons, local fields, phonons or spin–orbit coupling", "program": "dft", "known_error": "In our tests on 54 crystals with direct gaps over 1.2 eV, it missed the refractive index measured below the gap by 3% on average, while Abbe numbers were about a quarter too high, and absorption near the edge was often only half the measured."}, "notes": ["Local fields would lower the index and the absorption most for light polarised perpendicular to its layers. In our tests on four layered semiconductors, that index less the one within the layers was 0.2 to 0.6 too high, so a large birefringence may be half the real one, and a small one many times too small or of the wrong sign.", "The onsets share the error of HSE06's gap. In our tests on 80 compounds of Cu or Ag, HSE06 missed the measured gap by 0.35 eV on average, and was usually too narrow.", "The remaining notes are on the crystal's structure and ground state.", "r²SCAN+rVV10 puts Cu's and Ag's filled d levels too high, so such a compound's gap is typically 0.6 to 1.1 eV too narrow, and can close."], "caution": "Some of these results are doubtful; see the notes after them.", "structure": {"cell": {"a": 3.868, "c": 5.691}, "sites": [["Cu", "1a", 0, 0, 0], ["Al", "1b", 0.5, 0.5, 0], ["Se", "2g", 0, 0.5, 0.2667]], "relaxed_in": "r²SCAN+rVV10", "starting_structure": "a calculated one from the Alexandria database"}, "values": {"refractive_index_at_long_wavelengths": 2.51, "electronic_permittivity": 6.29, "refractive_index_at_589_nm": 2.68, "refractive_index_at_589_nm_by_polarisation": {"across c": 2.71, "along c": 2.62}, "birefringence_at_long_wavelengths": 0.045, "birefringence_at_589_nm": 0.086, "abbe_number": null, "onset_of_direct_absorption_at_1_per_μm_eV": 2.28, "onset_above_band_gap_eV": 0.14, "onset_of_direct_absorption_at_10_per_μm_eV": 3.77, "direct_absorption_at_589_nm_per_μm": 0, "efficiency_of_an_ideal_solar_cell_0.5_μm_thick_by_direct_absorption_percent": 14.6}, "measured": ["Measured on CuAlSe2 (I-42d): electronic permittivity 6.3 (298 K, from refractive index squared).", "Measured on CuAlSe2 (chalcopyrite, I-42d): electronic permittivity 6.3 (from refractive index squared).", "Measured on CuAlSe2 (chalcopyrite, I-42d): refractive index 2.6.", "Measured on CuAlSe2 (I-42d): refractive index 2.4851 (at 2000 nm, in the basal plane).", "Measured on CuAlSe2 (I-42d): refractive index 2.4533 (at 5000 nm, along c).", "Measured on CuAlSe2 (I-42d): refractive index 2.4659 (at 5000 nm, in the basal plane).", "Measured on CuAlSe2 (I-42d): refractive index 2.4734 (at 2000 nm, along c)."], "ground_state": {"method": "r²SCAN+rVV10", "program": "dft", "energy_above_hull_meV_per_atom": 100, "magnetic_order": "none"}, "notes_on_the_results": {"notes": ["Every transition is moved up by 0.61 eV, which makes the least direct gap 2.14 eV, as in HSE06. That is also its band gap.", "The transition across r²SCAN+rVV10's least direct gap, at Γ, is allowed: its Kane energy 2|p|²/m is 1.93 eV, as a mean over polarisations (2.9 across c and 0.00 along c). That is summed over the 2 transitions within about 0.03 eV of the lowest.", "Some polarisation reaches 1 per μm at 2.20 eV, and at 2.75 eV all of them do, a spread of 0.55 eV. By axis, it is first reached at 2.20 eV across c and 2.75 eV along c.", "Up to 9 eV, the mean ε₂, smoothed, has peaks of 10 at 5.3 eV and 14 at 7.0 eV.", "The mean index rises by 0.1072 from 656 to 486 nm, for an Abbe number of 15.7, which doesn't count, since the crystal absorbs at or near those wavelengths.", "Sunlight (AM1.5G) offers 11.7 mA/cm² above the band gap of 2.14 eV, of which a film 500 nm thick on a mirror, with no reflection at its front, absorbs 8.7. With only the radiative loss of a perfect absorber with that gap, a film's efficiency would be 14.6%.", "Spin–orbit coupling, which is left out, narrows the band gap by 0.06 eV, and may move the onsets by as much. The absorption at 589 nm could then be much stronger.", "The remaining notes are on the crystal's structure and ground state.", "The crystal lies 100 meV per atom above another structure of this formula, a measured one (COD 1542202) in space group I-42d."]}, "run_times": {"this_property": ["HSE06 single point with band energies (4 atoms, 108 k-points, bands at 1 k-point): 12 s on 16 vCPUs (AMD EPYC).", "r²SCAN+rVV10 single point with independent-particle optics, 2 runs (4 atoms, 245 k-points): 8 s (1 k-point for the optics, 8 empty bands) and 31 s (17 empty bands) on 4 vCPUs (AMD EPYC).", "Together these used 5.8 vCPU-minutes."]}}